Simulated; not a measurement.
{"conductor": "Cu (fcc)", "boundary": "Σ9 (114)[1-10] symmetric tilt boundary", "disorientation_deg": 38.9, "guest": "C", "series": ["The resistance that guests add to the Σ9 (114)[1-10] symmetric tilt boundary of Cu (fcc)", "The resistance that C adds to conductors' grain boundaries"], "method": "Landauer transmission at zero bias between two semi-infinite perfect crystals, from plane-wave PAW DFT in our DFT code, in r²SCAN, PBEsol and LAK (the meta-GGA of Lebeda, Aschebrock and Kümmel), all on one structure. The junction's potential comes from a slab of 129 atoms, with about 15 Å or more of each crystal, k-points that span 38 Å or more, a Gaussian smearing of 0.1 eV and no search for lower electronic states. Each crystal's potential comes from a bulk run of its own. The plane waves fade out smoothly around 450 eV in r²SCAN, 390 eV in PBEsol and 570 eV in LAK. The conductance per area, G, is averaged over the electrons' energies at 300 K, with the atoms at rest, and is summed over 588 inequivalent k-points in r²SCAN, which the program refined. With G₁ and G₂ the perfect crystals' ballistic conductances, the specific resistance is 1/G − (1/G₁ + 1/G₂)/2, a formula that takes the arriving electrons' directions to be randomised. 1 fΩ m² is 10⁻¹⁵ Ω m². Those sizes and methods are of the cell with 3.69 guests per nm². The clean boundary has the same cutoffs, in its own repeat.", "structure_found_by": "The clean boundary is flat, ordered and at 0 K. 12,279 trials on interatomic potentials, ranked by the learned potential PET-MAD, proposed its forms. r²SCAN relaxed the best in a periodic bicrystal, whose boundaries are about 11 Å apart, and this is the lowest that ended soundly, or the simplest that ties with it. It was then set between two perfect crystals at r²SCAN's lattice, which were held at the offset of that bicrystal's grains, and r²SCAN relaxed the 24 Å between them again, in a slab with about 7 Å or more of each. At 0.92 guests per nm², a learned potential proposed the guest's sites, r²SCAN relaxed 7 of them, and the lowest sound one was taken. Each denser cell starts from that site in a smaller repeat, with no new search, so it needn't be the lowest form at its coverage, and whether it would form wasn't calculated. Every cell was relaxed as a bicrystal with guests at one of its two boundaries, whose grains could part and slide, and then between perfect crystals as the clean one was. The guests are an ordered array, and not a random one. The dilute guest had no moment over 0.1 μB, so no cell has spin.", "tests": "On 15 ordered grain boundaries in 11 conductors, 25 Å of each crystal in the slab changed the resistance by at most 0.5%. Relaxing a region about 10 Å thicker around each of those boundaries changed its resistance by at most 2%. As a second code, SIESTA with TBtrans repeated 200 of our smaller ordered boundaries in PBEsol, on the same structures and by the same formula. Of those, 95 had a guest, and 183 were drawn at random. It gave no result on 2 more. Our DFT code's whole resistance differed from SIESTA's by a median 1.3%, and by at most 20%. In seven null tests, in which the guest was the host's own atom in a shaken supercell, the resistance came within 1.5% of the clean boundary's, and our margin for a real change is twice that. Without the refined run, what the guests add in the main method moved by a median 0.2% of the clean boundary's resistance, and by at most 3%, in 51 cells of 19 cases. A null test at copper's coherent twin was then 3.6% off, so without that run the margin is 7% at a boundary that reflects under a tenth.", "lab_check": "We found no usable measurement of what a known amount of an impurity adds to a boundary's resistance. On elemental metals' clean boundaries this method missed its lab check, as in earlier studies, since real polycrystals resisted up to several times as much.", "doubts": ["Some of these results are doubtful; see the notes after them."], "the_dilute_site": {"about": "In r²SCAN, PBEsol and RPBE, on r²SCAN's structures, scaled to each method's lattice, at a fixed length and at 0 K. A negative energy favours the boundary over the guest's lowest site in the bulk. In 20 tests, twice the area moved such an energy by about 0.04 eV on average (3 to 6% of the mean size), and by 0.2 eV at most. The lab check above isn't of these energies.", "sort": "an added atom", "distance_from_the_boundary's_plane_A": 1.89, "segregation_energy_eV": {"r²SCAN": -0.54, "PBEsol": -0.57, "RPBE": -0.37}}, "by_coverage": [{"guests_per_nm2": 0.92, "guests'_spacing_along_their_rows_and_between_those_A": [10.1, 10.7], "doubts": ["Some of these results are doubtful; see the notes after them."], "results": {"r²SCAN": {"specific_resistance_fOhm_m2": 0.229, "conductance_per_fOhm_m2": 0.8987, "perfect_crystal's_ballistic_conductance_per_fOhm_m2": 1.13, "percent_of_channels_reflected": 20.6, "program's_estimate_of_the_k_sum's_error_in_the_conductance_percent": 0.4}, "PBEsol": {"specific_resistance_fOhm_m2": 0.228, "conductance_per_fOhm_m2": 0.902, "perfect_crystal's_ballistic_conductance_per_fOhm_m2": 1.14, "percent_of_channels_reflected": 20.6, "program's_estimate_of_the_k_sum's_error_in_the_conductance_percent": 0.4}, "LAK": {"specific_resistance_fOhm_m2": 0.236, "conductance_per_fOhm_m2": 0.8912, "perfect_crystal's_ballistic_conductance_per_fOhm_m2": 1.13, "percent_of_channels_reflected": 21.1, "program's_estimate_of_the_k_sum's_error_in_the_conductance_percent": 0.4}}, "clean_boundary's_specific_resistance_fOhm_m2": {"r²SCAN": 0.118, "PBEsol": 0.118, "LAK": 0.122}, "added_resistance_fOhm_m2": {"r²SCAN": 0.111, "PBEsol": 0.11, "LAK": 0.114}, "added_as_percent_of_the_clean": {"r²SCAN": 95, "PBEsol": 94, "LAK": 93}, "agreement": "All 3 methods with a value have it raise the resistance, by 93% to 95%.", "in_r²SCAN": {"guest's_neighbours_within_1.25_times_its_shortest_bonds_A": {"Cu": [1.96, 1.96, 1.97, 1.97, 2.0, 2.0, 2.35]}, "widening_over_the_clean_boundary_A": 0.04, "grains'_slide_from_the_start_A": 0.01, "largest_change_in_a_distance_under_3.5_A_from_the_start_A": 0.02, "guest's_Bader_charge_e": -1.03}, "notes_on_the_results": {"doubts": ["In r²SCAN and PBEsol and LAK this cell or the clean one lacks the second, refined self-consistent run, so their difference is less sure."]}}, {"guests_per_nm2": 3.69, "guests'_spacing_along_their_rows_and_between_those_A": [2.5, 10.7], "doubts": ["Some of these results are doubtful; see the notes after them."], "results": {"r²SCAN": {"specific_resistance_fOhm_m2": 0.403, "conductance_per_fOhm_m2": 0.7776, "perfect_crystal's_ballistic_conductance_per_fOhm_m2": 1.13, "percent_of_channels_reflected": 31.3, "program's_estimate_of_the_k_sum's_error_in_the_conductance_percent": 0.5}, "PBEsol": {"specific_resistance_fOhm_m2": 0.399, "conductance_per_fOhm_m2": 0.781, "perfect_crystal's_ballistic_conductance_per_fOhm_m2": 1.13, "percent_of_channels_reflected": 31.2, "program's_estimate_of_the_k_sum's_error_in_the_conductance_percent": 0.5}, "LAK": {"specific_resistance_fOhm_m2": 0.415, "conductance_per_fOhm_m2": 0.7691, "perfect_crystal's_ballistic_conductance_per_fOhm_m2": 1.13, "percent_of_channels_reflected": 31.9, "program's_estimate_of_the_k_sum's_error_in_the_conductance_percent": 0.5}}, "clean_boundary's_specific_resistance_fOhm_m2": {"r²SCAN": 0.118, "PBEsol": 0.118, "LAK": 0.122}, "added_resistance_fOhm_m2": {"r²SCAN": 0.285, "PBEsol": 0.282, "LAK": 0.293}, "added_as_percent_of_the_clean": {"r²SCAN": 242, "PBEsol": 239, "LAK": 240}, "agreement": "All 3 methods with a value have it raise the resistance, by 239% to 242%.", "in_r²SCAN": {"guest's_neighbours_within_1.25_times_its_shortest_bonds_A": {"Cu": [2.03, 2.04, 2.04, 2.04, 2.05, 2.07, 2.07], "C": [2.53, 2.53]}, "widening_over_the_clean_boundary_A": 0.35, "grains'_slide_from_the_start_A": 0.85, "largest_change_in_a_distance_under_3.5_A_from_the_start_A": 0.94, "guest's_Bader_charge_e": -0.94}, "notes_on_the_results": {"doubts": ["From its start at the searched site the grains slid by 0.8 Å, and neighbours' distances changed by up to 0.9 Å. So the boundary has changed its form, and the added resistance includes that.", "In r²SCAN and PBEsol and LAK this cell or the clean one lacks the second, refined self-consistent run, so their difference is less sure."]}}], "the_boundary": {"about": "In r²SCAN, for the clean boundary in the periodic bicrystal. A bond joins atoms within 3.05 Å. An atom is disturbed if its neighbours lie, as a root mean square, over a tenth of the shortest bond from their places in either grain. The grains are distorted even in their middles, so the bicrystal's two boundaries interact. ", "lattice_constants_A": [3.576, 3.576, 3.576], "energy_J_m2": 0.664, "excess_volume_A3_per_A2": 0.12, "repeat's_area_A2": 27.1, "the_boundary's_plane_is": "a glide plane", "disturbed_atoms_per_nm2": 51.6, "net_bonds_missing_per_nm2": 7.4, "shortest_distances_A": {"bicrystal": {"Cu–Cu": 2.41}, "bulk": {"Cu–Cu": 2.53}}}, "structure_at_3.69_guests_per_nm2": {"guest's_place_among_the_atoms_between_counted_from_0": 24, "repeat_in_the_plane_A": [[2.5284, 0.0, 0.0], [0.0, 10.727, 0.0]], "lower_crystal": {"fills_the_heights_below_A": -0.367, "vectors_A": [[-2.5284, 0.0, 0.0], [0.0, -10.727, 0.0], [1.2642, -4.1716, 0.4214]], "atoms_A": [["Cu", 1.898, 8.052, 5.743]]}, "atoms_between_A": [["Cu", 1.898, 2.1, -0.164], ["Cu", 0.634, 8.649, 0.263], ["Cu", 1.898, 4.489, 0.692], ["Cu", 0.634, 0.307, 1.085], ["Cu", 1.898, 6.873, 1.533], ["Cu", 0.634, 2.702, 1.933], ["Cu", 1.898, 9.252, 2.366], ["Cu", 0.634, 5.099, 2.805], ["Cu", 1.898, 0.902, 3.167], ["Cu", 0.634, 7.482, 3.651], ["Cu", 1.898, 3.303, 4.027], ["Cu", 0.634, 9.852, 4.48], ["Cu", 1.898, 5.715, 4.924], ["Cu", 0.634, 1.48, 5.238], ["Cu", 1.898, 8.097, 5.782], ["Cu", 0.634, 3.917, 6.108], ["Cu", 1.898, 10.43, 6.625], ["Cu", 0.634, 6.351, 7.049], ["Cu", 1.898, 2.091, 7.248], ["Cu", 0.634, 8.671, 7.976], ["Cu", 1.898, 4.549, 8.171], ["Cu", 0.634, 0.279, 8.8], ["Cu", 0.634, 2.72, 9.268], ["Cu", 1.898, 6.879, 9.256], ["C", 1.898, 1.282, 10.055], ["Cu", 1.898, 9.165, 10.21], ["Cu", 0.634, 4.971, 10.296], ["Cu", 1.898, 2.845, 11.388], ["Cu", 0.634, 0.473, 11.429], ["Cu", 0.634, 7.33, 11.509], ["Cu", 1.898, 5.164, 12.368], ["Cu", 1.898, 9.429, 12.727], ["Cu", 0.634, 3.166, 13.444], ["Cu", 1.898, 7.172, 13.739], ["Cu", 0.634, 0.644, 13.974], ["Cu", 1.898, 4.868, 14.757], ["Cu", 0.634, 9.02, 14.917], ["Cu", 1.898, 2.401, 15.428], ["Cu", 0.634, 6.671, 15.872], ["Cu", 1.898, 0.068, 16.18], ["Cu", 0.634, 4.202, 16.762], ["Cu", 1.898, 8.446, 17.075], ["Cu", 0.634, 1.827, 17.533], ["Cu", 1.898, 6.027, 17.95], ["Cu", 0.634, 10.204, 18.334], ["Cu", 1.898, 3.619, 18.825], ["Cu", 0.634, 7.818, 19.186], ["Cu", 1.898, 1.242, 19.639], ["Cu", 0.634, 5.424, 20.05], ["Cu", 1.898, 9.594, 20.453], ["Cu", 0.634, 3.03, 20.91], ["Cu", 1.898, 7.211, 21.299], ["Cu", 0.634, 0.645, 21.737], ["Cu", 1.898, 4.825, 22.153], ["Cu", 0.634, 8.991, 22.563], ["Cu", 1.898, 2.434, 22.999], ["Cu", 0.634, 6.61, 23.412]], "upper_crystal": {"fills_the_heights_above_A": 23.622, "vectors_A": [[2.5284, 0.0, 0.0], [0.0, 10.727, 0.0], [-1.2642, 4.1716, 0.4214]], "atoms_A": [["Cu", 0.634, 1.836, 17.512]]}}, "notes_on_the_results": {"doubts": ["Few or none of the search's random starts led straight to this form, so a lower one may well exist."]}, "run_times": ["r²SCAN relaxation between two leads, in our DFT code (90 atoms): 10 s on one H200.", "r²SCAN relaxation of a bicrystal and its third vector, in our DFT code (217 atoms): 20 s on one H100.", "r²SCAN relaxation of a bicrystal and its third vector, in our DFT code (216 atoms): 149 s on 32 vCPUs (Intel Xeon).", "r²SCAN relaxation between two leads, in our DFT code (361 atoms): 49 s on one H100.", "r²SCAN transmission in our DFT code, 3 runs (128 to 513 atoms): 80 to 717 s each on one H100.", "PBEsol transmission in our DFT code, 3 runs (128 to 513 atoms): 79 to 618 s each on one H100.", "LAK transmission in our DFT code, 3 runs (128 to 513 atoms): 95 to 2,341 s each on one H100.", "r²SCAN relaxation of a bicrystal and its third vector, in our DFT code, 2 runs (54 to 55 atoms): 28 to 308 s each on 16 vCPUs (AMD EPYC, Intel Xeon).", "r²SCAN relaxation between two leads, in our DFT code (91 atoms): 252 s on 32 vCPUs (Intel Xeon)."]}